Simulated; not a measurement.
{"formula": "LaYMg4", "space_group": "F-43m", "property": "plasma frequency and Fermi velocity", "method": {"name": "r²SCAN", "program": "The DFT code and BoltzTraP2 26.3.1", "known_error": "In our tests on 28 metals, its plasma frequencies missed the measured ones by 13% in the median and were mostly too high, most of all in the magnets Fe and FeSn, at 1.7 and 2.6 times the measured."}, "notes": ["BoltzTraP2 interpolated the bands from 752 irreducible k-points. The sums over the Fermi surface are at 300 K, without spin–orbit coupling. The plasma frequency is Drude's, unscreened. All electrons are taken to have one mean free path λ, which isn't calculated. Correlations that make electrons heavier are left out."], "structure": {"cell": {"a": 8.669}, "sites": [["La", "4a", 0, 0, 0], ["Y", "4c", 0.25, 0.25, 0.25], ["Mg", "16e", 0.6246, 0.6246, 0.6246]], "relaxed_in": "r²SCAN", "starting_structure": "a calculated one from the Materials Project"}, "values": {"plasma_frequency_eV": 3.27, "rms_fermi_velocity_1e5_m_per_s": 3.2, "resistivity_times_mean_free_path_1e-16_ohm_m2": 16.1}, "ground_state": {"method": "r²SCAN", "program": "dft", "energy_above_hull_meV_per_atom": 15, "magnetic_order": "none"}, "notes_on_the_results": {"notes": ["On their own k-mesh, these sums have 1.09 states per eV and atom at the Fermi level."]}, "run_times": {"this_property": ["r²SCAN single point with band energies, 3 runs (6 atoms, 7×7×7 k-mesh): from 9 s (bands at 22 k-points) to 15 s (bands at 120 k-points) on 4 vCPUs (AMD EPYC), summing to 37 s.", "r²SCAN single point with band energies, 6 runs (6 atoms, 7×7×7 k-mesh): from 9 s (bands at 286 k-points) to 12 s (bands at 320 k-points) on 16 vCPUs (AMD EPYC), summing to 66 s.", "BoltzTraP2, band interpolation and Boltzmann transport, 5 runs (6 atoms, 5 bands): from 4 s (22 irreducible k-points) to 14 s (752 irreducible k-points) on 4 vCPUs (AMD EPYC), summing to 33 s.", "Together these used 22 vCPU-minutes."]}}